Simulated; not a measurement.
{"formula": "Bi7Ta3O18", "space_group": "P1", "property": "point defect", "of": {"defect": "Ta on Bi's site", "site": ["Bi", "1a", 0.6162, 0.8046, 0.616]}, "method": {"name": "r²SCAN supercell at one k-point, searched from several starting structures in PBEsol, relaxed in VASP, given its energies by single points in our DFT code, corrected for its size, and set against HSE06's band edges", "program": "VASP 6.6.1 for the supercells' structures, with our DFT code for their energies, our DFT code for the band edges and the permittivity, and pydefect 0.10.1 for the correction", "known_error": "This sort of defect wasn't checked systematically, but donors' levels deeper than 0.1 eV were 0.4 eV from measured ones on average, and anion vacancies' 0.6 eV; formation energies were 0.5 eV off for Schottky and Frenkel pairs, nearly all in halides, and a like calculation of neutral oxygen vacancies was 0.8 eV off. All those tests but the oxygen vacancies' had VASP's energies for the supercells, and not our DFT code's. The cells weren't relaxed again in our DFT code, which would usually change the energies only slightly."}, "notes": ["Charges from +2 to 0 were calculated, in a supercell of 112 atoms whose images lie 10.1 Å apart. There, at one mean-value k-point, away from Γ, VASP relaxed eleven defect structures with PBEsol, and then, with r²SCAN, the best at each charge that the defect held. A relaxation stops, often at its first step in the second functional, once it is predicted to gain under 4 meV more in the first or 8 meV in the second, and that gain is counted. One that runs out of steps may have up to 50 meV left. The size correction (after Kumagai and Oba) uses a static permittivity of 36 to 100 by axis. Of three sites it is on the one that is lowest at a charge of +2, by 0.28 and 1.73 eV in PBEsol. Its other charges were started only there, and on another site its levels may differ. Of the 14 sites that Bi has, only three were calculated.", "The remaining notes are on the crystal's structure and ground state.", "With spin–orbit coupling a gap in r²SCAN is usually too narrow, so it needn't be nearer the real one than the gap without."], "caution": "Some of these results are doubtful; see the notes after them.", "structure": {"cell": {"a": 6.655, "b": 7.613, "c": 16.687, "alpha": 103.15, "beta": 94.23, "gamma": 90.06}, "sites": [["Bi", "1a", 0, 0, 0], ["Bi", "1a", 0.0025, 0.4811, 0.9764], ["Bi", "1a", 0.132, 0.0336, 0.5845], ["Bi", "1a", 0.1297, 0.5413, 0.6197], ["Bi", "1a", 0.2998, 0.9045, 0.7992], ["Bi", "1a", 0.3573, 0.3889, 0.7959], ["Bi", "1a", 0.4681, 0.7556, 0.016], ["Bi", "1a", 0.4751, 0.2534, 0.0173], ["Bi", "1a", 0.6162, 0.8046, 0.616], ["Bi", "1a", 0.6292, 0.2927, 0.5884], ["Bi", "1a", 0.669, 0.0984, 0.2009], ["Bi", "1a", 0.7206, 0.5939, 0.1897], ["Bi", "1a", 0.9013, 0.7033, 0.4116], ["Bi", "1a", 0.9587, 0.2159, 0.4048], ["Ta", "1a", 0.1915, 0.8427, 0.188], ["Ta", "1a", 0.1952, 0.341, 0.1902], ["Ta", "1a", 0.418, 0.4611, 0.4167], ["Ta", "1a", 0.4237, 0.9566, 0.4119], ["Ta", "1a", 0.828, 0.6462, 0.7936], ["Ta", "1a", 0.8334, 0.1417, 0.7908], ["O", "1a", 0.1228, 0.579, 0.7598], ["O", "1a", 0.1276, 0.1781, 0.7781], ["O", "1a", 0.1179, 0.505, 0.434], ["O", "1a", 0.1239, 0.9272, 0.4443], ["O", "1a", 0.1348, 0.5978, 0.2007], ["O", "1a", 0.1625, 0.3143, 0.0606], ["O", "1a", 0.1655, 0.739, 0.0616], ["O", "1a", 0.2421, 0.0777, 0.1605], ["O", "1a", 0.2882, 0.8222, 0.6656], ["O", "1a", 0.303, 0.9275, 0.2993], ["O", "1a", 0.3086, 0.9812, 0.9652], ["O", "1a", 0.3179, 0.3677, 0.2978], ["O", "1a", 0.316, 0.4717, 0.9347], ["O", "1a", 0.333, 0.3243, 0.6473], ["O", "1a", 0.3575, 0.2192, 0.4375], ["O", "1a", 0.4568, 0.9779, 0.5372], ["O", "1a", 0.4601, 0.563, 0.5369], ["O", "1a", 0.4711, 0.6983, 0.3952], ["O", "1a", 0.4912, 0.3664, 0.156], ["O", "1a", 0.4913, 0.7872, 0.1577], ["O", "1a", 0.5472, 0.1005, 0.8026], ["O", "1a", 0.553, 0.7032, 0.8035], ["O", "1a", 0.6449, 0.0378, 0.0725], ["O", "1a", 0.6947, 0.0068, 0.4012], ["O", "1a", 0.6992, 0.4034, 0.4058], ["O", "1a", 0.7378, 0.5294, 0.0644], ["O", "1a", 0.7766, 0.5397, 0.6687], ["O", "1a", 0.7744, 0.1382, 0.6723], ["O", "1a", 0.798, 0.41, 0.8208], ["O", "1a", 0.8812, 0.7813, 0.5385], ["O", "1a", 0.8872, 0.8817, 0.764], ["O", "1a", 0.9038, 0.1604, 0.912], ["O", "1a", 0.9113, 0.8939, 0.197], ["O", "1a", 0.9153, 0.2987, 0.2016], ["O", "1a", 0.9311, 0.7474, 0.9066], ["O", "1a", 0.9693, 0.2572, 0.533]], "relaxed_in": "r²SCAN", "starting_structure": "a measured one from the Crystallography Open Database"}, "values": {"host_band_gap_eV": 3.66, "stable_charges": [2, 0], "further_charges_may_be_stable": true, "transition_levels": [{"charges": "+2/0", "above_valence_band_eV": 3.01, "below_conduction_band_eV": 0.65}], "formation_energy_with_fermi_level_at_valence_band_top_eV": {"+2": -3.17, "0": 2.85}, "formation_energy_with_fermi_level_in_mid_gap_eV": 0.49, "growth_for_these_energies": {"favours_the_defect": "most", "chemical_potentials_from_elements_at_0_K_eV": {"Ta": -5.96, "Bi": 0.0}, "in_equilibrium_with": ["elemental Bi", "solid Bi₄Ta₂O₁₁ from the Materials Project"]}, "opposite_growth": {"chemical_potentials_from_elements_at_0_K_eV": {"Ta": -8.61, "Bi": -1.59}, "in_equilibrium_with": ["O₂ gas at 1000 K and 1 bar", "solid Bi₃TaO₇ (structure by analogy)"], "adds_to_formation_energy_eV": 1.06}}, "ground_state": {"method": "r²SCAN", "program": "our DFT code", "energy_above_hull_meV_per_atom": 3, "magnetic_order": "none"}, "notes_on_the_results": {"notes": ["Aligned by the mean electrostatic potential, HSE06's valence-band top lies 0.47 eV below r²SCAN's, and its conduction-band bottom 0.21 eV above r²SCAN's, whose gap is 2.98 eV with the supercell's settings. These values leave out spin–orbit coupling, which narrows the ground state's gap by 0.33 eV. Unless it is said below, a deep level stays put while those edges move, so its depth changes by that edge's shift.", "The formation energies and levels are from single points in our DFT code with r²SCAN, at the same k-point, on the structures that VASP relaxed: the perfect cell's and the defect's at charges of +2, +1 and 0, and also as the trapped electron distorts it. The elements' energies are our DFT code's too, as the chemical potentials are. The structures, the spins, the orbitals that decide which states count and the relaxation that follows a capture are VASP's. So are r²SCAN's own gap and band edges above.", "The level (+2/0) takes more than one electron at once, but there the charge +1 lies 0.01 eV higher with its electron self-trapped (and its self-interaction taken out), so near that a negative U isn't shown.", "At a charge of +2, it has 6 O at 1.93 to 2.09 Å, where Bi had 6 O at 2.21 to 2.68 Å, and 2 O atoms have moved 0.8 Å towards the defect's site. At a charge of 0, it has 6 O at 1.90 to 2.13 Å, where Bi had 6 O at 2.21 to 2.68 Å, and 2 O atoms have moved 0.7 to 0.8 Å towards the defect's site.", "These energies put the crystal 3 meV per atom above its competing phases of other formulas, which is within the functional's error, so it is taken as level with them, which narrows the chemical potentials' range or fixes them.", "The following capture's numbers are only for information, and aren't settled, since one of its two states is never stable. At a charge of +1 the defect can capture a hole from the valence-band top, which frees 3.02 eV. The atoms then move, by 5.7 amu^½ Å in mass-weighted distance, and give 0.92 eV to phonons, so the emission peaks at 2.11 eV. Of that relaxation, 0.24 eV is the correction for the cell's size, mostly for the ions' polarisation beyond it. The motion and its forces are only those within the cell. By the forces that set off that motion, the phonons' mean energy is 45 meV, and so the Huang–Rhys factor is 20. That makes the band 0.48 eV wide at half its height in the cold, and 0.57 eV at 300 K. The two states' parabolas cross 1.2 eV up, which is the classical barrier to capture without light. Any error in HSE06's gap passes into these energies. This capture is at the level (+2/+1), 3.02 eV above the valence-band top and 0.64 eV below the conduction-band bottom. That isn't among the levels above, since the state at a charge of +1 misses being stable by 0.01 eV where it comes nearest. In that state the electron traps itself. 57% of its orbital is on one Bi. The Bi's 5 bonds to O, of 2.23 to 2.59 Å, lengthen by between 0.02 and 0.45 Å. The Bi moves 0.32 Å relative to those neighbours.", "Where Ta has a partly filled d or f shell, its levels are less sure, since r²SCAN misplaces such a shell. No run was made at a negative charge, since the search stops where PBEsol shows no level of the defect's own for more electrons, so such a state isn't ruled out.", "With the Fermi level at the valence-band top, the formation energy is −0.15 eV at a charge of +1. By these runs that charge is never stable.", "O₂ is taken as no richer than at 1000 K and 1 bar, and all else is at 0 K. With the Fermi level less than 1.59 eV above the valence-band top its energy is below zero, so it would form until it had pushed the Fermi level back.", "Places off the site weren't searched at a charge of +2, and so small an ion may lie lower at one. Only the nearest neighbours are listed, so longer bonds may be left out. In such a compound of Bi and Ta, HSE06's gap may be too wide as well as too narrow, and the levels' depths err with it. The edges' error also passes into the formation energies of charged states, and of those with a shallow or localised carrier.", "The remaining notes are on the crystal's structure and ground state.", "The ground state's band edges weren't searched for again with spin–orbit coupling, so its gap with that may be too wide.", "Without spin–orbit coupling, a wide gap in r²SCAN of an oxide of Bi is typically within about 10% of the measured edge of absorption."]}, "run_times": {"this_property": ["Our DFT code, r²SCAN single point (56 atoms, 12 k-points): 28 s on 16 vCPUs (AMD EPYC).", "Our DFT code, r²SCAN single point, 5 runs (112 atoms, 1 k-point): from 47 s to 2.8 min (spin-polarised, charged cell) on 4 vCPUs (Intel Xeon), summing to 7.1 min.", "Our DFT code, HSE06 single point with band energies (56 atoms, 9 k-points, bands at 3 k-points): 6.4 min on 32 vCPUs (AMD EPYC).", "Our DFT code, r²SCAN single point with band energies (56 atoms, 32 k-points, bands at 4 k-points): 45 s on 16 vCPUs (AMD EPYC).", "Our DFT code, r²SCAN single point with band energies (56 atoms, 32 k-points, bands at 12 k-points): 4.7 min on 4 vCPUs (Intel Xeon).", "Our DFT code, r²SCAN DFPT Γ-point phonons, permittivity and Born charges with their ground state (56 atoms, 12 k-points, further k-points of its own for the field's response): 12 min on 16 vCPUs (AMD EPYC).", "pydefect, finite-size charge corrections, 15 runs: 2 to 12 s each on 4 vCPUs, summing to 62 s.", "Its runs, timed or not, include those on the perfect crystal, and any on an element, but not those behind its hull of competing phases."]}}